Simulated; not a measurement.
{"formula": "Bi2FeTiO6", "space_group": "P2_1/c", "property": "electric field gradients and quadrupole couplings", "method": {"name": "r²SCAN+U (U = 2.5 eV on Fe and 1.4 eV on Ti)", "program": "dft", "known_error": "In our tests on 74 crystals, none a known magnet or with a U, 83 quadrupole couplings lay typically 10% from the measured ones, but small ones can be far off, and in four salts with nearly degenerate d orbitals Fe's Mössbauer splittings were mostly 1.6 to 3 times too large."}, "notes": ["The gradients are for atoms at rest. Vzz is the tensor's principal value of largest size. A coupling is the size of eQVzz/h, for the isotope's tabulated quadrupole moment Q (Stone, IAEA, INDC(NDS)-0833, 2021, and for Bi arXiv:2503.19488). A site's number counts its element's sites in the structure's order. The gradients are calculated with harder PAW data than usual, which can change the gradients at elements other than Bi by about a tenth.", "Spin–orbit coupling is left out, which can move the gradients at and beside Bi. In our tests it moved some heavy elements' by next to nothing, and Bi's in Bi₂Se₃ by over half.", "The gradients are those of the magnetic state, whose order, uneven filling of the orbitals or slight distortion can give a site a gradient or an asymmetry that the structure's symmetry forbids. Where it makes a site's atoms differ, the largest is given. An NQR line leaves out the hyperfine field of that order, which would split it.", "The remaining notes are on the crystal's structure and ground state.", "In our tests on oxides, the gap in r²SCAN with a U missed measured ones by 0.5 eV on average, and was about as often too wide as too narrow.", "With spin–orbit coupling a gap in r²SCAN+U is usually too narrow, so it needn't be nearer the real one than the gap without.", "r²SCAN+U can choose the wrong magnetic order, or give one to a crystal that really has none."], "caution": "Some of these results are doubtful; see the notes after them.", "values": {"sites": {"Bi": {"Vzz_1e21_V_per_m2": -11.0, "asymmetry": 0.59, "Vzz_axis": "at 48° to its shortest bond (to O)", "isotope": "209Bi", "quadrupole_coupling_size_MHz": 113, "highest_NQR_line_MHz": 18.2}, "Fe": {"Vzz_1e21_V_per_m2": 15.8, "asymmetry": 0.41}, "Ti": {"Vzz_1e21_V_per_m2": 1.21, "asymmetry": 0.4, "isotope": "49Ti", "quadrupole_coupling_size_MHz": 7.2, "highest_NQR_line_MHz": 1.52}, "O1": {"Vzz_1e21_V_per_m2": 0.88, "asymmetry": 0.21, "isotope": "17O", "quadrupole_coupling_size_MHz": 0.544, "highest_NQR_line_MHz": 0.162}, "O2": {"Vzz_1e21_V_per_m2": 1.09, "asymmetry": 0.42, "isotope": "17O", "quadrupole_coupling_size_MHz": 0.673, "highest_NQR_line_MHz": 0.195}, "O3": {"Vzz_1e21_V_per_m2": 3.06, "asymmetry": 0.86, "isotope": "17O", "quadrupole_coupling_size_MHz": 1.9, "highest_NQR_line_MHz": 0.513}}}, "structure": {"cell": {"a": 5.467, "b": 5.851, "c": 9.366, "beta": 124.51}, "sites": [["Bi", "4e", 0.2382, 0.05, 0.7492], ["Fe", "2a", 0, 0, 0], ["Ti", "2d", 0.5, 0, 0.5], ["O", "4e", 0.1523, 0.1741, 0.4541], ["O", "4e", 0.2782, 0.7103, 0.4481], ["O", "4e", 0.361, 0.0338, 0.2535]], "relaxed_in": "r²SCAN+U (U = 2.5 eV on Fe and 1.4 eV on Ti)", "starting_structure": "a calculated one from the Alexandria database"}, "ground_state": {"method": "r²SCAN+U", "program": "dft", "energy_above_hull_meV_per_atom": 49, "magnetic_order": "antiferromagnetic"}, "notes_on_the_results": {"notes": ["By Löwdin's projections, Bi's p orbital along the axis of Vzz holds 0.54 electrons, and the two across it 0.53 each on average. These counts move charge from anions to cations, so they compare only between sites with like neighbours, and to about 0.03 electron. In our tests an imbalance of under 0.2 electron followed the gradient poorly.", "Where the asymmetry is near 1, Vzz's sign and axis say little.", "The remaining notes are on the crystal's structure and ground state.", "Another structure of this formula, one from the Materials Project in space group P1, lies 10 meV per atom below the crystal.", "The electrons with a U may settle in several states, and this is the lowest that a search found in this cell.", "The ground state's band edges weren't searched for again with spin–orbit coupling, so its gap with that may be too wide."]}, "run_times": {"this_property": ["r²SCAN+U single point with electric field gradients (40 atoms, 96 k-points, spin-polarised, 800 eV cutoff): 20 min on 16 vCPUs (Intel Xeon).", "r²SCAN+U single point (40 atoms, 96 k-points, spin-polarised): 3.9 min on 16 vCPUs (Intel Xeon).", "Together these used 6.5 vCPU-hours."]}}